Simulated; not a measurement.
{"formula": "K3Ac3NpS8", "space_group": "R-3m", "property": "relaxed structure and formation energy", "method": {"name": "r²SCAN+rVV10", "program": "dft", "known_error": "On compounds of Pa to Cm in our tests, with or without rVV10, it missed over 50 measured formation enthalpies by 0.07 to 0.08 eV per atom and 147 volumes by 2.2% on average."}, "notes": ["A learned potential took the relaxation's first steps, and DFT finished it. No distortion of lower symmetry was looked for, except any that an order of spins or orbitals brings, so the crystal may be unstable against one.", "The values with spin–orbit coupling rest on a further run, with no atom moved and the spins started along c. All the others leave it out. With Pa to Cm we haven't tested the coupling's effect on the formation energy against measurement, and it can differ much between functionals and between programs.", "The hull is built from a list of measured and predicted phases of these elements, in the same method. Most of those were relaxed by a learned potential and then loosely by DFT, which in a few left the potential's cell as it was.", "In our tests the cohesive energies of Th to Cm missed by up to 1 eV per atom.", "A label such as S1 counts that element's sites, in the structure's order.", "The formation energy is relative to bcc K, fcc Ac, α-Np and orthorhombic S₈.", "Our list of phases has no other structure of this formula, so none was compared.", "A partly filled 5f shell has several states in r²SCAN, and a calculation can end in one that is up to 0.1 eV per atom above the lowest, with another gap and another ranking of the magnetic orders.", "The moments on neptunium are the spins alone, without the orbital moment, which opposes the spin and is usually as large or larger. The real moments on neptunium, and their order, may be quite different, or they may vanish.", "Actinium and neptunium have no stable isotopes, so this crystal is radioactive.", "With spin–orbit coupling a gap in r²SCAN+rVV10 is usually too narrow, so it needn't be nearer the real one than the gap without.", "r²SCAN+rVV10 can choose the wrong magnetic order, or give one to a crystal that really has none."], "caution": "Some of these results are doubtful; see the notes after them.", "values": {"formation_energy_eV_per_atom": -2.105, "energy_above_hull_meV_per_atom": 51, "cohesive_energy_eV_per_atom": 5.03, "band_gap_eV": 1.49, "gap_is_direct": false, "least_direct_gap_eV": 1.57, "density_g_per_cm3": 4.51, "volume_Å3_per_atom": 31.74, "magnetic_order": "antiferromagnetic", "kind_of_order_is_decided_in_this_method": false, "net_moment_μB_per_formula_unit": 0.0, "formation_energy_with_spin_orbit_eV_per_atom": -2.101, "band_gap_with_spin_orbit_eV": 1.32, "dimensions_of_bonding": 3, "is_polar": false, "nearest_neighbours_Å": {"Np–S": 2.73, "Ac–S": 2.97, "K–S": 3.24}, "neighbours": {"K": "6 S (2 at 3.24 and 4 at 3.25 Å) [KS₆ octahedron, angles 76 to 104°]", "Ac": "6 S (2 at 2.97 and 4 at 3.00 Å) [AcS₆ octahedron, angles 77 to 103°]", "Np": "6 S at 2.73 Å [NpS₆ octahedron, angles 86 to 94°]", "S1": "3 Ac at 2.97 Å and 3 K at 3.24 Å", "S2": "1 Np at 2.73 Å, 2 Ac at 3.00 Å and 2 K at 3.25 Å"}, "lowest_mixture_of_other_formulas": [{"formula": "KAc5S8", "space_group": "I-4", "share_of_atoms": 0.467, "formation_energy_eV_per_atom": -2.478, "structure_is_from": "OQMD"}, {"formula": "K2NpS3", "space_group": "C2/m", "share_of_atoms": 0.4, "formation_energy_eV_per_atom": -1.769, "structure_is_from": "Alexandria"}, {"formula": "KAcS2", "space_group": "R-3m", "share_of_atoms": 0.133, "formation_energy_eV_per_atom": -2.193, "structure_is_by_analogy": true}], "energy_above_that_mixture_meV_per_atom": 51}, "structure": {"cell": {"a": 8.678, "c": 21.898}, "sites": [["K", "9d", 0.5, 0, 0.5], ["Ac", "9e", 0.5, 0, 0], ["Np", "3a", 0, 0, 0], ["S", "6c", 0, 0, 0.2602], ["S", "18h", 0.153, 0.847, 0.0674]], "relaxed_in": "r²SCAN+rVV10", "before_relaxation": {"source": "a calculated one from the Alexandria database", "space_group": "R-3m", "cell": {"a": 8.719, "c": 22.354}, "sites": [["K", "9d", 0.5, 0, 0.5], ["Ac", "9e", 0.5, 0, 0], ["Np", "3a", 0, 0, 0], ["S", "6c", 0, 0, 0.2618], ["S", "18h", 0.1531, 0.8469, 0.0656]]}}, "notes_on_the_results": {"notes": ["Through its 6 S, Ac shares edges with 4 Ac and 2 Np. Through its 6 S, Np shares edges with 6 Ac. That count leaves out K.", "The magnetic order is undecided, since the states that were compared may fill their orbitals differently.", "Its gap is called direct or indirect in the zone of the magnetic cell, which is twice as large as the crystal's primitive cell and folds its bands. r²SCAN puts the filled 5f levels of neptunium too high and the empty ones too low, so the real gap may be much wider than r²SCAN's.", "Its band edges weren't searched for again with spin–orbit coupling, so its gap with that may be too wide."]}, "run_times": {"relaxation_and_ground_state": ["The learned potential PET-OMat, first guess at the structure, which DFT may not use (15 atoms): 8 s on 4 vCPUs (Intel Xeon).", "r²SCAN+rVV10 single point, 2 runs (15 atoms, spin-polarised): 81 s (25 k-points) and 94 s (50 k-points, light settings) on 4 vCPUs (Intel Xeon).", "r²SCAN+rVV10 single point, 11 runs (spin-polarised): from 22 s (15 atoms, 100 k-points, light settings) to 3.0 min (30 atoms, 64 k-points) on 16 vCPUs, summing to 14 min.", "r²SCAN+rVV10 relaxation, 3 runs (spin-polarised): from 94 s (15 atoms, 108 k-points, 6 steps) to 3.4 min (30 atoms, 15 k-points, 4 steps) on 16 vCPUs (AMD EPYC), summing to 7.9 min.", "r²SCAN+rVV10 single point with band energies, 3 runs (30 atoms, spin-polarised): from 83 s (9 k-points, bands at 9 k-points) to 13 min (64 k-points, bands at 42 k-points) on 16 vCPUs, summing to 21 min.", "r²SCAN+rVV10+SOC single point with band energies (30 atoms, 9 k-points, bands at 9 k-points): 12 min on 16 vCPUs (Intel Xeon).", "Together these used 15 vCPU-hours."]}}